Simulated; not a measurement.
{"formula": "Sc2O3", "space_group": "Ia-3", "property": "the electronic and static permittivities, Born charges and optical vibrations at Γ", "method": {"name": "the dielectric response, starting from the crystal as relaxed in revPBE+D3", "program": "our DFT code", "run_in": "revPBE+D3", "as_run": ["Our DFT code calculated the response to a field and the vibrations at Γ by perturbation theory in revPBE+D3, for the relaxed crystal."], "by_quantity": ["birefringence: revPBE+D3, of the electrons alone, at long wavelengths; in size", "refractive index: revPBE+D3, of the electrons alone, at long wavelengths"], "in_general": "Perturbation theory gives the electronic permittivity and, except in most magnets, the Born charges. Where it can't take the ground state's functional, another stands in. Harmonic vibrations give the ions' part. Against measurements, r²SCAN's electronic permittivity was typically 5% off (HSE06's 2%), at worst 31% high or 66% low, and the top frequency 3%. Across 120 crystals, r²SCAN's static permittivity was typically 4% off below 20, and 21% above. Our DFT code gives the electrons' response and force constants. A repeat uses VASP. Our own scripts take slopes where runs give only forces or Berry phases, impose symmetry and sum rules, find the modes, and apply Gonze and Lee's formulas."}, "notes": ["Our DFT code calculated the response to a field and the vibrations at Γ by perturbation theory in revPBE+D3, for the relaxed crystal."], "values": {"electronic_permittivity": 4.58, "static_permittivity": 16.9, "refractive_index": 2.139, "birefringence": 0, "lowest_optical_vibration_at_Γ_in_cm⁻¹": 154, "highest_vibration_at_Γ_without_the_longitudinal_shift_in_cm⁻¹": 660, "highest_vibration_at_Γ_with_the_longitudinal_shift_in_cm⁻¹": 707}, "structure": {"cell": {"a": 9.825}, "sites": [["Sc", "8a", 0, 0, 0], ["Sc", "24d", 0.2859, 0, 0.25], ["O", "48e", 0.0952, 0.1423, 0.6308]], "relaxed_in": "revPBE+D3", "starting_structure": "a measured one from the Crystallography Open Database"}, "notes_on_the_results": {"notes": ["Electronic permittivity ε∞, with the ions held: 4.58. Well below the gap and above the vibrations, the mean gives a refractive index of 2.139.", "Born charges in e, as means over directions: Sc1 +3.91 (principal values +2.91, +4.41 and +4.41), Sc2 +3.76 (principal values +3.36, +3.60 and +4.31), O −2.53 (principal values −3.06, −2.34 and −2.19).", "Static permittivity, with the ions free and the cell held: 16.9. Of the 12.3 that the ions add to the mean, 3.79 comes from the vibration at 346 cm⁻¹ (kinetic energy 80% O and 20% Sc), 3.46 from that at 397 cm⁻¹ (73% O and 27% Sc) and 1.64 from that at 300 cm⁻¹ (55% O and 45% Sc). The lowest vibration that adds 0.1 or more is at 226 cm⁻¹ (87% Sc and 13% O), and adds 0.11. The polar vibrations' mean frequency, weighted by what each adds and taken over inverse squares, is 342 cm⁻¹.", "Optical vibrations at Γ, without the longitudinal shift, run from 154 to 660 cm⁻¹, and number 117. The lowest one's kinetic energy is 86% Sc and 14% O, and the highest one's 90% O and 10% Sc. With the field that a long polar wave brings, the highest frequency in any direction is 707 cm⁻¹, and that vibration's kinetic energy is 71% O and 29% Sc."]}, "run_times": {"this_calculation": ["Our DFT code, revPBE+D3 DFPT Γ-point phonons, permittivity and Born charges with their ground state (40 atoms, 3×3×3 k-mesh): 5.0 min on 16 vCPUs (AMD EPYC)."]}}